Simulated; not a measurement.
{"formula": "CuI2Br4", "space_group": "P1", "property": "magnetic ground state among collinear orders", "method": {"name": "r²SCAN+rVV10", "program": "dft", "known_error": "On insulators without a U in our tests, it told rightly whether a magnet has a net moment or is an antiferromagnet in 124 of 135, missed measured ordered moments by 0.4 μB on average, and gave an order to 9 of 22 that really have none. Its competing phases and elements may have used any of our builds. Put on one zero, their energies agreed within 0.13 meV per atom in nine of ten, but about one magnetic run in fifty ended in another state."}, "notes": ["The moments are spins alone, and a site's is that within a sphere whose radius is about 0.4 of its atom's shortest bond.", "A label such as I1 counts that element's sites, in the structure's order.", "The values with spin–orbit coupling rest on a further run, with no atom moved and the spins started along c. All the others leave it out.", "With spin–orbit coupling a gap in r²SCAN+rVV10 is usually too narrow, so it needn't be nearer the real one than the gap without."], "caution": "Some of these results are doubtful; see the notes after them.", "structure": {"cell": {"a": 5.716, "b": 7.012, "c": 6.735, "alpha": 72.1, "beta": 98.24, "gamma": 63.86}, "sites": [["Cu", "1a", 0, 0, 0], ["I", "1a", 0.1189, 0.6202, 0.9268], ["I", "1a", 0.4648, 0.3192, 0.5931], ["Br", "1a", 0.2776, 0.9666, 0.7706], ["Br", "1a", 0.6087, 0.6141, 0.4336], ["Br", "1a", 0.7791, -0.035, 0.2605], ["Br", "1a", 0.9593, 0.3255, 0.0957]], "relaxed_in": "r²SCAN+rVV10", "starting_structure": "a calculated one from the Alexandria database"}, "values": {"magnetic_order": "antiferromagnetic", "kind_of_order_is_decided_in_this_method": true, "net_moment_μB_per_formula_unit": 0.0, "site_moments_μB": {"Cu": [0.26, -0.26], "I1": [0.08, -0.08], "Br1": [0.03, -0.03], "Br3": [0.05, -0.05], "Br4": [0.03, -0.03]}, "with_spin_orbit": {"sizes_of_spin_moments_μB": {"Cu": 0.24}}, "without_it_on_the_same_k_points": {"sizes_of_spin_moments_μB": {"Cu": 0.26}}, "list_of_orders": [{"order": "the ground state's order (spins opposed in all of the Cu–Cu pairs at 5.69 Å, all at 6.68 Å and none at 6.80 Å)", "energy_meV_per_magnetic_atom": -14.4}, {"order": "spins opposed in none of the Cu–Cu pairs at 5.69 Å, none at 6.68 Å and all at 6.80 Å", "energy_meV_per_magnetic_atom": -11.2}, {"order": "spins opposed in all of the Cu–Cu pairs at 5.69 Å, none at 6.68 Å and none at 6.80 Å", "energy_meV_per_magnetic_atom": -5.1}, {"order": "no moments", "energy_meV_per_magnetic_atom": 0}]}, "ground_state": {"method": "r²SCAN+rVV10", "program": "dft", "energy_above_hull_meV_per_atom": 78}, "notes_on_the_results": {"notes": ["By their coarse meshes of k-points, the list's energies can be several meV off.", "The crystal's relaxation moved far from the starting structure.", "Spins are opposed in all of the Cu–Cu pairs at 5.72 Å and in all at 6.73 Å. The spins form alternating (111) layers, 4.0 Å apart.", "This is the lowest state found from 13 collinear starts. The list's distances and energies, per Cu, are from rougher runs with fewer k-points, on the structure relaxed from parallel spins. With the two compared states relaxed and with the full k-points, this state lies 14.1 meV per Cu below the state without moments.", "In r²SCAN+rVV10, a gap as narrow as this crystal's is often half the real one, or less."]}}